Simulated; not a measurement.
{"defect": "Al in place of Ga", "passivant": "H", "place": "2.1 Å into the amorphous InGa₃Zn₂O₈ from interface 1, amorphous InGa₃Zn₂O₈ under amorphous Al₂O₃", "stack": "amorphous Al₂O₃ on amorphous InGa₃Zn₂O₈", "series": ["H beside an impurity on one Ga site of amorphous InGa₃Zn₂O₈ (at Ga3) in a stack of amorphous Al₂O₃ on amorphous InGa₃Zn₂O₈, by the impurity", "H beside Al on the Ga site of amorphous InGa₃Zn₂O₈ in a stack of amorphous Al₂O₃ on amorphous InGa₃Zn₂O₈, by its depth at interface 1, amorphous InGa₃Zn₂O₈ under amorphous Al₂O₃"], "model": "The clean cell has 270 atoms and is 11.0 × 11.0 Å in the plane. It repeats 14 Å of amorphous InGa₃Zn₂O₈ and 11 Å of amorphous Al₂O₃, with no vacuum. The periodic stack has 14 Å of amorphous InGa₃Zn₂O₈ and 11 Å of amorphous Al₂O₃, with two abrupt interfaces and no hydrogen. Both glasses were melted and quenched together, with walls to keep their cations from mixing, on the learned potential NEP89, and then annealed on the learned potential PET-MAD, while a restraint kept the layers from polarising along the normal. This one was chosen from 8 that r²SCAN relaxed, by their energies, gaps, built-in fields and odd coordinations. It was quenched as InGaZnO₄, and Ga then replaced half of the In, evenly in depth and on the sites with fewer neighbours. r²SCAN aged it by keeping whichever of 1022 local disturbances lowered it, and relaxed its atoms and its period at a fixed area. The glass rearranged on that replacement, with atoms moving by up to 2.2 Å, so a site may have other neighbours than in the InGaZnO₄ stack. It is one model of many possible local structures.", "method": "Plane-wave PAW DFT in our DFT code, with waves that fade out about a cutoff of 510 eV and end at 561, the one k-point (¼, ¼, ¼) and 0.01 eV of Gaussian smearing. The meta-GGA r²SCAN and the screened hybrid HSE06 each relaxed all the atoms, at a fixed lattice. The learned potential PET-MAD, which knows no charge, relaxed 48 starts of the bare defect and 78 with the passivant, and proposed their forms. Rough neutral single points, and then the relaxed states' orbitals, suggested which charges could be stable with the Fermi level between about 0.0 and 3.1 eV on HSE06's scale below. No charge past ±4 was tried, nor past ±2 in a cell that differs from the clean one only by an O atom or an added H. r²SCAN relaxed the likeliest forms, and any that were built by rule, with the charge +4, +3, +2, +1, 0 or −1 when bare and +1 or 0 with the passivant. In each charge that the bare defect or the passivated one held, it also relaxed any new form among the lowest two that another learned potential found from those forms and 32 or more distortions. For the bare and the passivated defect that search had two rounds, whose starts and forms are counted together, repeats included. The second had more and other distortions, and handed up to twice as many forms to r²SCAN. HSE06 relaxed the lowest of them, and further starts. Each charge's lowest state was then solved again with a free spin and a search for lower electronic states. A charge counts only if it stays at the defect, and its periodic images are removed by this study's own solution of Komsa and Pasquarello's model for layered dielectrics. The single points are only of the charges that HSE06 holds. So small a cell can't show a shallow level. A layer's band edges are calculated apart, in the same functional on a k-mesh, and lined up by the potential at its inner atoms. They are the bulk material's, and lack a thin layer's confinement, though a monolayer's are those of the lone sheet. A crystal's have r²SCAN's shift from spin–orbit coupling, which nothing else has, and a glass's lie in the tails of its bands. No energy has vibrations or temperature.", "known_errors": "Against 10 measured activation energies of H₂'s reaction with dangling bonds and of the H's loss, with zero-point terms, HSE06 was 0.35 eV off on average (16% of their size). That missed our marks, but beat predicting no change between like cases. The others' mean misses were: HISS 0.36 eV (17%), r²SCAN 0.39 eV (18%). At the Si and Ge of a channel, its barriers counted from H₂ in the gas were on average 0.33 eV too low (21%), and its energies to free an H atom 0.48 eV too high (18%). Some of the measured barriers count from H₂ dissolved in the oxide, which could move that first error by 0.1 eV (6%) either way. Those are all in Si, SiGe, SiC or SiO₂, and no other material's, passivant's or step's energy was checked. r²SCAN's anharmonic X–H stretches were on average 2.6% from 12 measured ones, some of them on free surfaces. That failed our check, as it did no better between like cases than predicting no change. Against 10 measured levels of dangling bonds at Si and SiC under SiO₂, HSE06 was 0.58 eV off on average (28% of the gap). That failed our check, as it did no better between like cases than predicting no change. On Si its +1/0 levels were on average 0.31 eV too low (28%), and its 0/−1 levels 0.13 eV too high (12%). On SiC those of a C adatom over a second-layer C, which may not be the measured centre, were 2.01 eV too high (62%). Against 46 measured levels of main-group defects in bulk crystals, placed in the middle of such stacks' channels, HSE06 gave a value for 43, and was 0.13 eV off on average (7% of the gap). That missed our marks, but beat predicting no change between like cases. Against 24 measured levels of transition metals placed likewise, HSE06 was 0.18 eV off on average (13% of the gap). That passed our check. Against 9 measured levels in insulators, which are less surely assigned, HSE06 gave a value for 7, and was 0.54 eV off on average (8% of the insulator's calculated gap), mostly too low. That missed our marks, but beat predicting no change between like cases. Against 36 measured valence offsets at insulators, HSE06 was 0.73 eV off on average (36% of their size), mostly too low. That missed our marks, but beat predicting no change between like cases. HSE06's isotropic hyperfine couplings were a median of 22% from 9 measured ones. That missed our marks, but beat predicting no change between like cases. A 4×4 k-mesh moved r²SCAN's formation energies of seven defects by up to 0.03 eV (about 1%) in a stack on Si that is 12 Å wide, and a Si vacancy's by 0.18 eV (about 5%) in one of 11 Å. The search for forms had one round unless the method says two, and it can miss a lower one, above all in a glass. After one round, a harder search put some charge over 0.1 eV lower in r²SCAN in 18 of 70 random defects, by 0.55 eV on average (19% of those formation energies) and up to 1.3. After two, a third round did so in 8 of 50 others, by 0.47 eV on average (23% of those formation energies) and up to 1.0. A state with fewer than two unpaired electrons had our DFT code's light search for lower electronic states, and its standard one lowered none of 180 such states. In 139 defects, VASP's r²SCAN levels on the same structures differed by 0.02 eV on average (0.8% of the first layer's HSE06 gap). In 73 cases drawn at random, a wider search from another seed found a passivated form over 0.1 eV lower in r²SCAN for 21, by up to 3.44 eV (74% of its binding energy). In 69 cases, VASP's r²SCAN binding energy on the same structures differed by 0.03 eV on average (0.5%).", "notes": ["The lone interstitial: In HSE06's charge +1 it brings the new bond O224–H271.", "In HSE06 the valence band of amorphous Al₂O₃ reaches into the gap of amorphous InGa₃Zn₂O₈, to 0.25 eV, so a level or a Fermi level under that lies in that band.", "Bare: None of the other charges that were tried gave HSE06 a deep level in that range. This cell can't show a shallow level.", "With the passivant: Other charges were tried only in r²SCAN, which gave none that HSE06 took up. This cell can't show a shallow level."], "conventions": "Edges, levels and orbitals count from each functional's own valence edge of amorphous InGa₃Zn₂O₈, where that layer comes nearest to the bare defect, though a lone interstitial inside that layer counts from the edge at its own place. A built-in field makes that edge vary with depth, which moves any energy that changes the charge. A binding energy is what it takes to remove the passivant, and a reaction energy is negative where passivation gives energy off. An energy at an edge or at mid-gap has the Fermi level there in amorphous InGa₃Zn₂O₈, and each defect in its lowest held charge. Atoms keep their numbers in the clean stack, added ones follow those, and z runs across the layers. Each near atom is at its periodic image nearest the defect, so a bond may cross the cell's edge. An IAO charge is an atom's charge in our DFT code's intrinsic atomic orbitals.", "band_edges_eV": {"HSE06": {"amorphous InGa₃Zn₂O₈": {"valence": 0.0, "conduction": 2.86}, "amorphous Al₂O₃": {"valence": 0.25, "conduction": 5.69}}, "HISS": {"amorphous InGa₃Zn₂O₈": {"valence": 0.0, "conduction": 3.81}, "amorphous Al₂O₃": {"valence": 0.19, "conduction": 6.7}}, "TASK": {"amorphous InGa₃Zn₂O₈": {"valence": 0.0, "conduction": 2.71}, "amorphous Al₂O₃": {"valence": 0.14, "conduction": 6.26}}, "r²SCAN": {"amorphous InGa₃Zn₂O₈": {"valence": 0.0, "conduction": 1.71}, "amorphous Al₂O₃": {"valence": 0.18, "conduction": 4.55}}}, "binding_energy_eV": {"against a free H atom": {"at the valence edge": {"HSE06": 5.57, "HISS": 6.18, "r²SCAN": 4.67}, "at mid-gap": {"HSE06": 4.14, "HISS": 4.28, "r²SCAN": 3.81}, "at the conduction edge": {"HSE06": 2.71, "HISS": 2.37, "r²SCAN": 2.96}}, "against interstitial H, as found at one place 5.5 Å into the amorphous InGa₃Zn₂O₈": {"at the valence edge, where HSE06 gives that the charge +1": {"HSE06": -0.07, "r²SCAN": -0.1}, "at mid-gap, where HSE06 gives that the charge +1": {"HSE06": -0.07, "r²SCAN": -0.1}, "at the conduction edge, where HSE06 gives that the charge +1": {"HSE06": -0.07, "r²SCAN": -0.1}}}, "reaction_energy_at_mid-gap_eV": {"exchanging atoms with H₂ molecules": {"HSE06": -1.87, "HISS": -2.01, "r²SCAN": -1.48}}, "effect on the gap of amorphous InGa₃Zn₂O₈": {"bare, it is neutral across the gap; with the passivant, it has the charge +1 across the gap, as a fixed charge or an ionised donor": ["HSE06", "HISS", "r²SCAN"]}, "lowest_held_charges_as_the_Fermi_level_rises_through_that_gap": {"bare": {"HSE06": ["0"], "HISS": ["0"], "TASK": ["0"], "r²SCAN": ["0"]}, "passivated": {"HSE06": ["+1"], "HISS": ["+1"], "r²SCAN": ["+1"]}}, "charge_transition_levels_eV": {"bare": "No deep level was found.", "passivated": "No deep level was found."}, "agreement_of_the_functionals": {"spread_of_the_binding_energy_at_mid-gap": "0.47 eV, or 11% of HSE06's binding energy", "all_give_the_reaction_with_the_elements_one_sign": true, "all_give_one_effect_on_the_gap": true}, "bare_at_mid-gap_in_HSE06": [{"charge": "0", "net_spin_moment_mu_B": 0, "atoms": [{"atom": "Al271", "bonds_angstrom": {"O138": 1.773, "O266": 1.783, "O268": 1.824, "O246": 1.85}, "bond_angles_degrees": [93.1, 99.5, 101.4, 102.2, 127.0, 138.3], "iao_charge": 1.29}], "new_bonds_angstrom": {"O138–Al271": 1.77, "O246–Al271": 1.85, "O266–Al271": 1.78, "O268–Al271": 1.82}, "largest_move_of_a_host_atom_angstrom": {"within 5 Å": 0.1, "beyond": 0.04}, "included_correction_for_periodic_images_eV": 0.0}], "passivated_in_HSE06": [{"charge": "+1", "net_spin_moment_mu_B": 0, "atoms": [{"atom": "Al271", "bonds_angstrom": {"O138": 1.766, "O266": 1.795, "O268": 1.823, "O246": 1.842}, "bond_angles_degrees": [93.2, 100.3, 100.7, 102.3, 129.2, 136.3], "iao_charge": 1.28}, {"atom": "H272", "bonds_angstrom": {"O104": 0.994}, "iao_charge": 0.38}], "new_bonds_angstrom": {"O104–H272": 0.99, "O138–Al271": 1.77, "O246–Al271": 1.84, "O266–Al271": 1.8, "O268–Al271": 1.82}, "largest_move_of_a_host_atom_angstrom": {"within 5 Å": 0.39, "beyond": 0.15}, "included_correction_for_periodic_images_eV": 0.05, "near_atoms_angstrom": {"H272": [0.04, 1.6, -0.58], "Al271": [-0.04, -1.6, 0.58], "O268": [-0.99, -0.52, 1.7], "O266": [0.31, -1.65, -1.18], "O138": [1.52, -1.03, 1.2], "O104": [0.66, 1.77, -1.34], "O74": [-1.46, 1.85, 0.18], "Ga12": [-2.32, 0.32, 0.69], "O103": [-2.51, -1.01, -0.6], "In38": [1.58, -0.16, -2.44], "Ga10": [-0.78, 1.87, -2.7], "O246": [-0.86, -3.23, 0.81], "Zn44": [-0.86, 3.26, 1.41], "O81": [-2.53, 1.54, -2.23], "Zn43": [1.78, 3.51, -0.6], "Zn53": [-2.55, 3.12, -0.83], "O193": [0.77, 4.14, 0.9], "Zn47": [-0.4, -3.78, 2.57], "O129": [-1.43, 3.77, -2.4]}}], "hydrogen's_vibrations_in_r²SCAN": {"charge": "+1", "stretches_with_only_that_bond's_atoms_moving_per_cm": [{"bond": "O104–H272", "length_angstrom": 0.999, "with_H": {"harmonic": 3087, "anharmonic_fundamental": 2739}, "with_D": {"harmonic": 2248, "anharmonic_fundamental": 2066}}], "harmonic_modes_of_its_H_with_all_other_atoms_held_per_cm": [852, 1108, 3009], "their_zero_point_energy_eV": {"H": 0.308, "D": 0.218}}, "higher_forms_with_the_passivant": {"charge +1": {"HSE06": [{"eV_higher": 0.07, "net_spin_moment_mu_B": 0, "new_bonds_angstrom": {"Zn59–O90": 2.12, "O103–Al271": 1.98, "O138–Al271": 2.02, "O138–H272": 0.97, "O246–Al271": 1.84, "O266–Al271": 1.8, "O268–Al271": 1.84}, "broken_bonds_angstrom": {"Zn59–O138": 2.74}}], "r²SCAN": [{"eV_higher": 0.07, "net_spin_moment_mu_B": 0, "new_bonds_angstrom": {"Zn59–O90": 2.11, "O103–Al271": 2.0, "O138–Al271": 2.01, "O138–H272": 0.98, "O246–Al271": 1.85, "O266–Al271": 1.8, "O268–Al271": 1.84}, "broken_bonds_angstrom": {"Zn59–O138": 2.77}}, {"eV_higher": 0.26, "net_spin_moment_mu_B": 0, "new_bonds_angstrom": {"O103–Al271": 1.98, "O138–Al271": 2.11, "O138–H272": 0.97, "O246–Al271": 1.83, "O266–Al271": 1.78, "O268–Al271": 1.83}}, {"eV_higher": 0.54, "net_spin_moment_mu_B": 0, "new_bonds_angstrom": {"Ga10–O74": 2.28, "Ga29–O104": 2.2, "Ga34–O135": 2.08, "O132–H272": 1.35, "O138–Al271": 1.75, "O246–Al271": 1.84, "O266–Al271": 1.79, "O266–H272": 1.08, "O268–Al271": 1.8}, "broken_bonds_angstrom": {"Ga24–O132": 3.26, "Ga32–O135": 2.67, "In38–O266": 2.86}}, {"eV_higher": 0.77, "net_spin_moment_mu_B": 0, "new_bonds_angstrom": {"O103–Al271": 2.01, "O138–Al271": 1.84, "O246–Al271": 1.84, "O266–Al271": 1.78, "O268–Al271": 2.09, "O268–H272": 0.97}}, {"eV_higher": 1.17, "net_spin_moment_mu_B": 0, "new_bonds_angstrom": {"O138–Al271": 1.73, "O246–Al271": 2.08, "O246–H272": 0.99, "O266–Al271": 1.74, "O268–Al271": 1.79}}]}}, "charges_tried_and_not_held_with_the_passivant": {"r²SCAN": {"0": "an electron lay in the stack's own empty states, wholly or in part"}}, "run_times": ["r²SCAN relaxation in our DFT code, 56 runs (270 to 271 atoms): 84 to 1,581 s each on 16 vCPUs (AMD EPYC, Intel Xeon).", "search of the defect's forms with the learned potential PET-MAD, 6 runs (270 to 271 atoms): 233 to 495 s each on 16 vCPUs (AMD EPYC, Intel Xeon).", "r²SCAN single point with a search for lower states in our DFT code, 7 runs (270 to 271 atoms): 123 to 242 s each on 16 vCPUs (AMD EPYC).", "r²SCAN rough single points on the proposed forms in our DFT code, 20 runs (270 to 271 atoms): 29 to 218 s each on 16 vCPUs (AMD EPYC, Intel Xeon).", "relaxations with a learned potential, and not DFT, 11 runs (270 to 271 atoms): 8 to 20 s each on one shared H100.", "HSE06 relaxation in our DFT code, 7 runs (270 to 271 atoms): 16 to 37 s each on one H200.", "HSE06 single point with a search for lower states in our DFT code (270 atoms): 588 s on 32 vCPUs (AMD EPYC).", "HSE06 single point with a search for lower states in our DFT code, 4 runs (270 to 271 atoms): 38 to 41 s each on one H200.", "HISS single point with a search for lower states in our DFT code (270 atoms): 71 s on one H100.", "HISS single point with a search for lower states in our DFT code (270 atoms): 559 s on 32 vCPUs (AMD EPYC).", "TASK single point with a search for lower states in our DFT code, 2 runs (270 atoms): 145 to 227 s each on 16 vCPUs (AMD EPYC).", "HISS single point with a search for lower states in our DFT code (271 atoms): 66 s on one H200.", "r²SCAN displacements of hydrogen in our DFT code (271 atoms): 594 s on 16 vCPUs (AMD EPYC).", "HSE06 relaxation in our DFT code, 2 runs (271 atoms): 407 to 408 s each on 16 vCPUs (AMD EPYC).", "HSE06 relaxation in our DFT code (271 atoms): 418 s on 32 vCPUs (AMD EPYC).", "HSE06 relaxation in our DFT code (271 atoms): 19 s on one H100.", "HSE06 single point with a search for lower states in our DFT code (271 atoms): 37 s on one H100."]}